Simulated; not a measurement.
{"formula": "Sr2ZnAl", "space_group": "R3m", "property": "magnetic ground state among collinear orders", "method": {"name": "r²SCAN+rVV10", "program": "dft", "known_error": "On metals with no moment on V to Ni or in an f shell in our tests, it told rightly whether a magnet has a net moment or is an antiferromagnet in 4 of 7, gave moments to 7 of 18 that have no magnetic order, and made weak magnets' moments several times too large. Its competing phases and elements may have used any of our builds. Put on one zero, their energies agreed within 0.13 meV per atom in nine of ten, but about one magnetic run in fifty ended in another state."}, "notes": ["The polarisation is averaged over about 0.1 eV."], "caution": "Some of these results are doubtful; see the notes after them.", "structure": {"cell": {"a": 4.49, "c": 24.187}, "sites": [["Sr", "3a", 0, 0, 0], ["Sr", "3a", 0, 0, 0.1783], ["Zn", "3a", 0, 0, 0.4219], ["Al", "3a", 0, 0, 0.7566]], "relaxed_in": "r²SCAN+rVV10", "starting_structure": "a calculated one from the Alexandria database"}, "values": {"magnetic_order": "ferromagnetic", "kind_of_order_is_decided_in_this_method": false, "net_moment_μB_per_formula_unit": 0.17, "magnetisation_T": 0.014, "spin_polarisation_at_fermi_level_percent": 3, "list_of_orders": [{"order": "parallel spins", "energy_meV_per_magnetic_atom": 0}, {"order": "no moments", "energy_meV_per_magnetic_atom": 10.8}]}, "ground_state": {"method": "r²SCAN+rVV10", "program": "dft", "energy_above_hull_meV_per_atom": 18}, "notes_on_the_results": {"notes": ["By their coarse meshes of k-points, the list's energies can be several meV off.", "The magnetic order is undecided, since no order with opposed spins was tried. The values are for parallel spins. The moment lies between the atoms. DFT often gives a metal weak moments that the real one lacks, so this one's may not be real.", "This is the lowest state found from two collinear starts. The list's distances and energies, per Zn, are from rougher runs with fewer k-points, on the structure relaxed from parallel spins. With the two compared states relaxed and with the full k-points, the best other state lies 15.6 meV per Zn higher. Most of the moment lies outside the spheres of the atoms that count as magnetic, so these energies aren't couplings between those atoms' spins."]}}